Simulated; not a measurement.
{"material": "amorphous Hf₀.₈Al₀.₂O₁.₉ on Ge", "family": "amorphous insulators on silicon, germanium and other cubic channels", "design": {"channel": "Ge", "host": "Hf", "guest": "Al", "share": 0.2, "nitrogen": 0}, "what": "one periodic stack of amorphous Hf₀.₈Al₀.₂O₁.₉ and Ge(001), with two interfaces", "formula": "Al8Hf32Ge88O92", "method": "A stack is periodic, with two abrupt interfaces on Ge(001), and has no native oxide, interlayer, hydrogen or fixed charge. The insulator has just enough extra anions to take the electrons of the faces' cut bonds. The insulator was melted and quenched between the faces by the learned potential PET-MAD, with every mass set to 25 u, under restraints that keep the channel whole, its back bonds free of anions, the anions apart and the film unpolarised. Then r²SCAN relaxed it for up to about eight steps at one k-point, with the channel's inner planes held, and lined up the two sides by the potentials at their atoms. The insulator's edges are medians over 6 cells of the glass alone, which PET-MAD quenched and r²SCAN relaxed. They are from PBE0 with 1/ε∞ of exact exchange, in one snapshot of PET-MAD's zero-point and 300 K vibrations. The channel's edges are HSE06's at r²SCAN's lattice, with the valence edge raised as spin–orbit coupling raises r²SCAN's. The code is our DFT code, but for the channel's lattice and spin–orbit shift and the glass's ε∞, which are VASP's.", "check_against_measurements": {"summary": "This method failed its check, against internal photoemission from one group on 12 channels and photoemission from seven groups on silicon. Between channels, a change in the insulator's conduction edge over the channel's valence edge was 0.68 eV off (root mean square), where 0.5 was allowed and predicting no change gives 0.70. A change of insulator was 0.69 eV off for electrons, against 0.64, and 0.87 for holes, against 0.92. Without silica, both were about twice as far off as predicting no change. Against internal photoemission, the conduction edges of insulators other than silica lay 0.5 eV too low on silicon, on average, and 0.5 eV too high on germanium. Barriers for holes were 0.7 eV too high on average, and Al₂O₃'s and HfO₂'s on silicon 0.9 to 2.3 eV too high. Nine of the alloy channels weren't compared, SiGe among them. The channel's gap, which the barrier for electrons subtracts, is unchecked, as are the density, the permittivity and the bonds.", "properties": {}}, "caveats": ["The potential feels no long-range field, and it sets where the ions near the interface end up, and so the interface's dipole. Melting eight pairs again in r²SCAN moved their mean barriers by up to 0.7 eV, and the standard errors leave that out.", "A stack has a gap if r²SCAN gives it over 0.3 eV at its one k-point. The others are averaged in, and the mean is unsound if they are the majority.", "By our own rule, a cell is partly crystallised if its cations' strongest Bragg peak is over half a perfect crystal's. Glassy ones have 0.15 to 0.4 of it, and some lie between.", "The hybrid's gaps of these glasses can miss those of real films by about 2 eV either way. Silica's is 9.9 eV against a measured 8.9 (Afanas'ev and Stesmans, 2000)."], "against_photoemission": "This very pair wasn't compared. In the check's HfO₂ on Ge, the insulator's conduction edge over the channel's valence edge is 0.52 eV above one group's measured value, and the barrier for holes is within 0.1 eV of what follows from that group's gap of the insulator. This design may miss by another amount.", "this_stack": {"electron_barrier_ev": 2.475, "hole_barrier_ev": 3.297, "r2scan_gap_at_one_k_point_ev": 0.477}, "mean_of_all_stacks": {"electron_barrier_ev": 2.818, "hole_barrier_ev": 2.953, "percent_with_a_gap": 90.0}, "partly_crystallised": false, "strongest_bragg_peak_of_the_cations": 0.239, "mean_atom_of_the_channel_faces": {"bonds_to_insulator_anions": 1.938, "bonds_to_insulator_cations": 0.0, "bonds_along_the_face": 0.0, "share_with_under_four_bonds": 0.062}, "largest_force_left_ev_angstrom": 0.073, "quench_ps": 13.8, "structure_from_learned_potential": {"lattice_angstrom": [[11.361, 0.0, 0.0], [0.0, 11.361, 0.0], [0.0, 0.0, 30.479]], "sites_fractional": [["Ge", 0.9621, 0.9694, 0.4719], ["Ge", 0.2442, 0.2053, 0.4915], ["Ge", 0.9582, 0.4384, 0.4723], ["Ge", 0.2558, 0.7338, 0.4638], ["Ge", 0.549, 0.0374, 0.4699], ["Ge", 0.7433, 0.2496, 0.4543], ["Ge", 0.5511, 0.5556, 0.4905], ["Ge", 0.7638, 0.7551, 0.4595], ["Ge", 0.1264, 0.3516, 0.4289], ["Ge", 0.3881, 0.137, 0.4265], ["Ge", 0.1247, 0.8756, 0.4248], ["Ge", 0.402, 0.6173, 0.4228], ["Ge", 0.6135, 0.3981, 0.4218], ["Ge", 0.8772, 0.1148, 0.4174], ["Ge", 0.629, 0.8818, 0.4183], ["Ge", 0.8863, 0.6096, 0.421], ["Ge", 0.0039, 0.2459, 0.3742], ["Ge", 0.2526, 0.0058, 0.3783], ["Ge", 0.0047, 0.7494, 0.3753], ["Ge", 0.254, 0.4959, 0.3791], ["Ge", 0.5025, 0.2597, 0.3745], ["Ge", 0.751, 0.0001, 0.3708], ["Ge", 0.5013, 0.753, 0.3734], ["Ge", 0.7506, 0.5013, 0.373], ["Ge", 0.125, 0.125, 0.3262], ["Ge", 0.375, 0.375, 0.3262], ["Ge", 0.125, 0.625, 0.3262], ["Ge", 0.375, 0.875, 0.3262], ["Ge", 0.625, 0.125, 0.3262], ["Ge", 0.875, 0.375, 0.3262], ["Ge", 0.625, 0.625, 0.3262], ["Ge", 0.875, 0.875, 0.3262], ["Ge", 0.0, 0.0, 0.2796], ["Ge", 0.25, 0.25, 0.2796], ["Ge", 0.0, 0.5, 0.2796], ["Ge", 0.25, 0.75, 0.2796], ["Ge", 0.5, 0.0, 0.2796], ["Ge", 0.75, 0.25, 0.2796], ["Ge", 0.5, 0.5, 0.2796], ["Ge", 0.75, 0.75, 0.2796], ["Ge", 0.125, 0.375, 0.233], ["Ge", 0.375, 0.125, 0.233], ["Ge", 0.125, 0.875, 0.233], ["Ge", 0.375, 0.625, 0.233], ["Ge", 0.625, 0.375, 0.233], ["Ge", 0.875, 0.125, 0.233], ["Ge", 0.625, 0.875, 0.233], ["Ge", 0.875, 0.625, 0.233], ["Ge", 0.0, 0.25, 0.1864], ["Ge", 0.25, 0.0, 0.1864], ["Ge", 0.0, 0.75, 0.1864], ["Ge", 0.25, 0.5, 0.1864], ["Ge", 0.5, 0.25, 0.1864], ["Ge", 0.75, 0.0, 0.1864], ["Ge", 0.5, 0.75, 0.1864], ["Ge", 0.75, 0.5, 0.1864], ["Ge", 0.125, 0.125, 0.1398], ["Ge", 0.375, 0.375, 0.1398], ["Ge", 0.125, 0.625, 0.1398], ["Ge", 0.375, 0.875, 0.1398], ["Ge", 0.625, 0.125, 0.1398], ["Ge", 0.875, 0.375, 0.1398], ["Ge", 0.625, 0.625, 0.1398], ["Ge", 0.875, 0.875, 0.1398], ["Ge", 0.002, 0.9985, 0.0959], ["Ge", 0.2558, 0.2502, 0.0905], ["Ge", 0.9963, 0.4997, 0.0916], ["Ge", 0.2573, 0.7439, 0.0931], ["Ge", 0.4916, 0.0088, 0.0939], ["Ge", 0.757, 0.247, 0.0921], ["Ge", 0.4995, 0.5009, 0.0903], ["Ge", 0.7515, 0.7491, 0.0918], ["Ge", 0.1302, 0.3815, 0.0463], ["Ge", 0.3832, 0.1279, 0.0402], ["Ge", 0.1285, 0.873, 0.0528], ["Ge", 0.376, 0.628, 0.0404], ["Ge", 0.6372, 0.378, 0.0469], ["Ge", 0.8883, 0.1205, 0.0472], ["Ge", 0.6153, 0.8813, 0.0518], ["Ge", 0.8754, 0.6233, 0.0418], ["Ge", 0.0368, 0.2273, 0.0016], ["Ge", 0.2333, 0.999, 0.0015], ["Ge", 0.0286, 0.7379, 0.0036], ["Ge", 0.228, 0.5221, 0.994], ["Ge", 0.5276, 0.2561, 0.9964], ["Ge", 0.7704, 0.9702, 0.0085], ["Ge", 0.5169, 0.7562, 0.9983], ["Ge", 0.7218, 0.5251, 0.9951], ["O", 0.7991, 0.0209, 0.953], ["O", 0.5902, 0.8523, 0.6666], ["O", 0.0776, 0.698, 0.5461], ["O", 0.8351, 0.984, 0.667], ["Hf", 0.4758, 0.1816, 0.6301], ["O", 0.9316, 0.7703, 0.627], ["Al", 0.2659, 0.3744, 0.5828], ["O", 0.6318, 0.9072, 0.8247], ["O", 0.494, 0.9837, 0.5196], ["O", 0.3551, 0.0041, 0.8709], ["Hf", 0.2795, 0.6631, 0.7382], ["O", 0.3383, 0.2686, 0.6971], ["O", 0.5652, 0.3068, 0.6687], ["O", 0.6639, 0.6687, 0.4925], ["O", 0.2071, 0.8037, 0.7773], ["O", 0.5304, 0.438, 0.863], ["O", 0.171, 0.607, 0.4723], ["O", 0.6235, 0.1813, 0.9601], ["O", 0.7875, 0.1909, 0.7617], ["Al", 0.4536, 0.0889, 0.9015], ["O", 0.6161, 0.0916, 0.618], ["O", 0.517, 0.6494, 0.897], ["O", 0.2361, 0.0547, 0.7119], ["O", 0.4568, 0.7835, 0.8282], ["O", 0.2319, 0.9249, 0.9492], ["O", 0.1553, 0.9253, 0.8635], ["O", 0.9608, 0.8249, 0.725], ["O", 0.724, 0.7468, 0.8969], ["Hf", 0.566, 0.823, 0.8853], ["O", 0.0549, 0.6109, 0.8897], ["Hf", 0.0888, 0.7651, 0.6018], ["O", 0.0633, 0.408, 0.6962], ["Al", 0.9349, 0.8669, 0.6693], ["O", 0.5611, 0.4753, 0.7218], ["O", 0.3063, 0.5265, 0.6949], ["Hf", 0.8104, 0.3012, 0.8238], ["O", 0.1619, 0.6375, 0.6326], ["O", 0.4083, 0.3438, 0.6083], ["O", 0.6534, 0.9824, 0.7443], ["O", 0.4579, 0.73, 0.7302], ["O", 0.7139, 0.7376, 0.7526], ["Hf", 0.9843, 0.5256, 0.8427], ["O", 0.97, 0.8221, 0.8751], ["O", 0.8283, 0.2536, 0.8905], ["O", 0.0073, 0.8152, 0.9532], ["O", 0.3064, 0.4453, 0.8591], ["O", 0.7607, 0.1954, 0.6784], ["Hf", 0.3455, 0.94, 0.5482], ["O", 0.9993, 0.0456, 0.5196], ["Hf", 0.1652, 0.2562, 0.682], ["Hf", 0.5537, 0.8461, 0.7685], ["Hf", 0.715, 0.1243, 0.9084], ["O", 0.3074, 0.8, 0.5129], ["O", 0.4719, 0.0723, 0.6856], ["Al", 0.8893, 0.1323, 0.6564], ["O", 0.3488, 0.5788, 0.7868], ["O", 0.8431, 0.3366, 0.4867], ["Hf", 0.6706, 0.5607, 0.7598], ["O", 0.8654, 0.9055, 0.7971], ["Hf", 0.9877, 0.1819, 0.7614], ["O", 0.2768, 0.7241, 0.8687], ["Hf", 0.5259, 0.2914, 0.8192], ["Hf", 0.6546, 0.0111, 0.6731], ["Hf", 0.9848, 0.5012, 0.743], ["Hf", 0.9862, 0.9792, 0.8418], ["Hf", 0.6638, 0.5512, 0.8818], ["O", 0.1639, 0.9414, 0.5867], ["O", 0.07, 0.0185, 0.7799], ["Al", 0.1609, 0.5193, 0.668], ["O", 0.5493, 0.2142, 0.7552], ["Hf", 0.0918, 0.1065, 0.5704], ["O", 0.1769, 0.1413, 0.6333], ["Hf", 0.4099, 0.5932, 0.8461], ["Hf", 0.6795, 0.304, 0.7206], ["Hf", 0.1339, 0.9103, 0.7308], ["Hf", 0.3523, 0.3336, 0.9123], ["Hf", 0.201, 0.3394, 0.8205], ["O", 0.4886, 0.6006, 0.6421], ["O", 0.4064, 0.9693, 0.7767], ["O", 0.6718, 0.3819, 0.7908], ["O", 0.9546, 0.1434, 0.6056], ["O", 0.2541, 0.4952, 0.5509], ["O", 0.3491, 0.1496, 0.9384], ["O", 0.9928, 0.296, 0.9539], ["O", 0.242, 0.0577, 0.5135], ["O", 0.085, 0.921, 0.6659], ["O", 0.8125, 0.4762, 0.8511], ["O", 0.7317, 0.4971, 0.9389], ["Al", 0.9829, 0.2512, 0.9001], ["O", 0.5801, 0.0041, 0.9013], ["O", 0.36, 0.2597, 0.7967], ["O", 0.1466, 0.2546, 0.7631], ["O", 0.8052, 0.4787, 0.7269], ["O", 0.0139, 0.471, 0.5229], ["O", 0.6545, 0.147, 0.486], ["O", 0.1474, 0.6547, 0.9749], ["O", 0.1357, 0.1145, 0.9784], ["O", 0.9177, 0.6341, 0.7888], ["O", 0.6097, 0.6319, 0.995], ["O", 0.8555, 0.86, 0.4881], ["Hf", 0.2578, 0.9791, 0.6454], ["O", 0.0303, 0.3525, 0.8592], ["Hf", 0.7405, 0.0347, 0.8002], ["O", 0.4614, 0.3605, 0.9625], ["Hf", 0.2053, 0.0688, 0.9073], ["O", 0.4806, 0.2248, 0.8777], ["O", 0.9079, 0.1353, 0.8206], ["O", 0.9356, 0.3532, 0.7803], ["O", 0.3657, 0.0694, 0.5999], ["O", 0.2454, 0.4407, 0.9464], ["Hf", 0.1276, 0.7611, 0.9042], ["Al", 0.1363, 0.5661, 0.5268], ["Al", 0.8641, 0.7723, 0.7667], ["O", 0.5069, 0.833, 0.949], ["O", 0.0002, 0.1641, 0.697], ["O", 0.1094, 0.4896, 0.7975], ["O", 0.1928, 0.3859, 0.6347], ["O", 0.8108, 0.8269, 0.9892], ["O", 0.1104, 0.6162, 0.7193], ["O", 0.6038, 0.6093, 0.8181], ["Hf", 0.4465, 0.7602, 0.6605], ["O", 0.3641, 0.8495, 0.6115], ["O", 0.28, 0.8241, 0.6924], ["Hf", 0.3879, 0.1379, 0.7408], ["O", 0.6699, 0.1762, 0.8376], ["Hf", 0.8462, 0.8574, 0.9222], ["O", 0.8146, 0.9915, 0.8746], ["Hf", 0.3072, 0.8779, 0.8265], ["Hf", 0.4491, 0.4466, 0.667], ["O", 0.0326, 0.1017, 0.8926], ["O", 0.2238, 0.2335, 0.8755], ["O", 0.2019, 0.2532, 0.5491]]}, "structure_after_r2scan": {"lattice_angstrom": [[11.361, 0.0, 0.0], [0.0, 11.361, 0.0], [0.0, 0.0, 30.479]], "sites_fractional": [["Ge", 0.9564, 0.9716, 0.4704], ["Ge", 0.2385, 0.2085, 0.4891], ["Ge", 0.9513, 0.4391, 0.471], ["Ge", 0.2478, 0.7349, 0.4639], ["Ge", 0.5438, 0.037, 0.4683], ["Ge", 0.7376, 0.2488, 0.4539], ["Ge", 0.5523, 0.5578, 0.4923], ["Ge", 0.7611, 0.7553, 0.4585], ["Ge", 0.1193, 0.3511, 0.4287], ["Ge", 0.3861, 0.1366, 0.4256], ["Ge", 0.1206, 0.8776, 0.423], ["Ge", 0.397, 0.6155, 0.4232], ["Ge", 0.6088, 0.4015, 0.4213], ["Ge", 0.8722, 0.115, 0.4156], ["Ge", 0.6246, 0.88, 0.4183], ["Ge", 0.8831, 0.6103, 0.4208], ["Ge", 0.0018, 0.2447, 0.3737], ["Ge", 0.251, 0.0056, 0.3775], ["Ge", 0.0024, 0.7476, 0.375], ["Ge", 0.2514, 0.4941, 0.3795], ["Ge", 0.5019, 0.2596, 0.3745], ["Ge", 0.7469, 0.9967, 0.3704], ["Ge", 0.4982, 0.7494, 0.3735], ["Ge", 0.7493, 0.5008, 0.3729], ["Ge", 0.125, 0.125, 0.3262], ["Ge", 0.375, 0.375, 0.3262], ["Ge", 0.125, 0.625, 0.3262], ["Ge", 0.375, 0.875, 0.3262], ["Ge", 0.625, 0.125, 0.3262], ["Ge", 0.875, 0.375, 0.3262], ["Ge", 0.625, 0.625, 0.3262], ["Ge", 0.875, 0.875, 0.3262], ["Ge", 0.0, 0.0, 0.2796], ["Ge", 0.25, 0.25, 0.2796], ["Ge", 0.0, 0.5, 0.2796], ["Ge", 0.25, 0.75, 0.2796], ["Ge", 0.5, 0.0, 0.2796], ["Ge", 0.75, 0.25, 0.2796], ["Ge", 0.5, 0.5, 0.2796], ["Ge", 0.75, 0.75, 0.2796], ["Ge", 0.125, 0.375, 0.233], ["Ge", 0.375, 0.125, 0.233], ["Ge", 0.125, 0.875, 0.233], ["Ge", 0.375, 0.625, 0.233], ["Ge", 0.625, 0.375, 0.233], ["Ge", 0.875, 0.125, 0.233], ["Ge", 0.625, 0.875, 0.233], ["Ge", 0.875, 0.625, 0.233], ["Ge", 0.0, 0.25, 0.1864], ["Ge", 0.25, 0.0, 0.1864], ["Ge", 0.0, 0.75, 0.1864], ["Ge", 0.25, 0.5, 0.1864], ["Ge", 0.5, 0.25, 0.1864], ["Ge", 0.75, 0.0, 0.1864], ["Ge", 0.5, 0.75, 0.1864], ["Ge", 0.75, 0.5, 0.1864], ["Ge", 0.125, 0.125, 0.1398], ["Ge", 0.375, 0.375, 0.1398], ["Ge", 0.125, 0.625, 0.1398], ["Ge", 0.375, 0.875, 0.1398], ["Ge", 0.625, 0.125, 0.1398], ["Ge", 0.875, 0.375, 0.1398], ["Ge", 0.625, 0.625, 0.1398], ["Ge", 0.875, 0.875, 0.1398], ["Ge", 0.9994, 0.0014, 0.0955], ["Ge", 0.2541, 0.25, 0.0904], ["Ge", 0.994, 0.5, 0.0916], ["Ge", 0.254, 0.746, 0.0927], ["Ge", 0.4898, 0.0093, 0.0936], ["Ge", 0.7538, 0.2498, 0.0918], ["Ge", 0.497, 0.5033, 0.0901], ["Ge", 0.7489, 0.7511, 0.0916], ["Ge", 0.1258, 0.3793, 0.046], ["Ge", 0.3776, 0.1257, 0.0382], ["Ge", 0.121, 0.872, 0.0515], ["Ge", 0.3708, 0.6286, 0.0393], ["Ge", 0.6314, 0.3796, 0.0456], ["Ge", 0.8823, 0.121, 0.0459], ["Ge", 0.61, 0.8806, 0.0506], ["Ge", 0.8687, 0.6226, 0.041], ["Ge", 0.0295, 0.2286, 0.0006], ["Ge", 0.2218, 0.9976, 0.9993], ["Ge", 0.0204, 0.7366, 0.0031], ["Ge", 0.2195, 0.5222, 0.9944], ["Ge", 0.5185, 0.2592, 0.9957], ["Ge", 0.7628, 0.972, 0.0077], ["Ge", 0.5098, 0.7576, 0.997], ["Ge", 0.7138, 0.5282, 0.9935], ["O", 0.7922, 0.0268, 0.9522], ["O", 0.5838, 0.8618, 0.6616], ["O", 0.0598, 0.707, 0.5424], ["O", 0.8233, 0.993, 0.6638], ["Hf", 0.459, 0.1907, 0.6298], ["O", 0.9145, 0.7804, 0.6235], ["Al", 0.252, 0.3832, 0.5805], ["O", 0.6198, 0.9182, 0.8229], ["O", 0.4844, 0.9855, 0.5176], ["O", 0.3476, 0.0069, 0.8702], ["Hf", 0.2697, 0.6731, 0.7343], ["O", 0.326, 0.2713, 0.6931], ["O", 0.5536, 0.3158, 0.6662], ["O", 0.6628, 0.6702, 0.4921], ["O", 0.1982, 0.8128, 0.7737], ["O", 0.5252, 0.4432, 0.8617], ["O", 0.157, 0.6123, 0.4706], ["O", 0.6142, 0.1868, 0.9585], ["O", 0.7761, 0.1994, 0.759], ["Al", 0.4442, 0.095, 0.9003], ["O", 0.5997, 0.1035, 0.6163], ["O", 0.5056, 0.6581, 0.8939], ["O", 0.2235, 0.0591, 0.7095], ["O", 0.4468, 0.792, 0.8253], ["O", 0.2151, 0.9253, 0.9457], ["O", 0.1452, 0.9376, 0.8597], ["O", 0.9454, 0.833, 0.7226], ["O", 0.7132, 0.7556, 0.8932], ["Hf", 0.5539, 0.8319, 0.8834], ["O", 0.049, 0.624, 0.887], ["Hf", 0.0712, 0.7718, 0.5987], ["O", 0.0543, 0.4149, 0.6954], ["Al", 0.9211, 0.8743, 0.6668], ["O", 0.5503, 0.4841, 0.7187], ["O", 0.2959, 0.5366, 0.6896], ["Hf", 0.7999, 0.3115, 0.8222], ["O", 0.138, 0.6406, 0.6291], ["O", 0.3937, 0.3545, 0.6063], ["O", 0.6426, 0.9891, 0.7419], ["O", 0.4504, 0.7397, 0.7268], ["O", 0.7025, 0.7456, 0.7523], ["Hf", 0.976, 0.5364, 0.8416], ["O", 0.9621, 0.8346, 0.8741], ["O", 0.8184, 0.2622, 0.8888], ["O", 0.9943, 0.8102, 0.952], ["O", 0.2999, 0.451, 0.8568], ["O", 0.7486, 0.2036, 0.6757], ["Hf", 0.3363, 0.9454, 0.5469], ["O", 0.9915, 0.0508, 0.5174], ["Hf", 0.1521, 0.262, 0.6791], ["Hf", 0.5442, 0.8537, 0.767], ["Hf", 0.7078, 0.1303, 0.9076], ["O", 0.2972, 0.8029, 0.5124], ["O", 0.4623, 0.0802, 0.6848], ["Al", 0.877, 0.1407, 0.6535], ["O", 0.3375, 0.5893, 0.7835], ["O", 0.8364, 0.3371, 0.4853], ["Hf", 0.6578, 0.5675, 0.7578], ["O", 0.8529, 0.9146, 0.7955], ["Hf", 0.9753, 0.1904, 0.759], ["O", 0.2663, 0.7346, 0.8655], ["Hf", 0.5152, 0.2995, 0.8177], ["Hf", 0.6428, 0.0215, 0.6707], ["Hf", 0.9747, 0.5101, 0.7417], ["Hf", 0.9738, 0.9906, 0.8401], ["Hf", 0.6538, 0.56, 0.8808], ["O", 0.1527, 0.9457, 0.5841], ["O", 0.0551, 0.0257, 0.7768], ["Al", 0.1468, 0.5255, 0.6657], ["O", 0.5376, 0.2218, 0.753], ["Hf", 0.0828, 0.1132, 0.5685], ["O", 0.1644, 0.1454, 0.6309], ["Hf", 0.3993, 0.6021, 0.843], ["Hf", 0.6673, 0.3118, 0.7184], ["Hf", 0.1188, 0.9177, 0.7289], ["Hf", 0.3424, 0.3395, 0.9113], ["Hf", 0.1908, 0.3472, 0.8191], ["O", 0.4845, 0.61, 0.6382], ["O", 0.3946, 0.9789, 0.7745], ["O", 0.6608, 0.3898, 0.788], ["O", 0.9439, 0.1511, 0.6027], ["O", 0.2412, 0.5058, 0.5492], ["O", 0.3382, 0.1548, 0.9367], ["O", 0.9859, 0.2996, 0.9533], ["O", 0.2321, 0.0625, 0.5114], ["O", 0.0725, 0.9248, 0.6633], ["O", 0.8018, 0.4883, 0.8483], ["O", 0.7251, 0.5026, 0.9367], ["Al", 0.9724, 0.261, 0.899], ["O", 0.5716, 0.0118, 0.9003], ["O", 0.3494, 0.2689, 0.794], ["O", 0.1356, 0.2598, 0.7618], ["O", 0.7957, 0.4897, 0.7254], ["O", 0.0022, 0.4746, 0.5221], ["O", 0.6485, 0.1469, 0.4848], ["O", 0.1383, 0.6533, 0.976], ["O", 0.1265, 0.1149, 0.9763], ["O", 0.9118, 0.6455, 0.7874], ["O", 0.6017, 0.6338, 0.991], ["O", 0.8507, 0.8628, 0.4862], ["Hf", 0.2454, 0.9819, 0.6433], ["O", 0.0196, 0.3628, 0.8582], ["Hf", 0.7279, 0.0444, 0.7981], ["O", 0.4521, 0.363, 0.9612], ["Hf", 0.1945, 0.0766, 0.9054], ["O", 0.4666, 0.2297, 0.8749], ["O", 0.8958, 0.1454, 0.8182], ["O", 0.9248, 0.361, 0.7783], ["O", 0.3527, 0.076, 0.5979], ["O", 0.2357, 0.4452, 0.9454], ["Hf", 0.119, 0.7763, 0.9025], ["Al", 0.121, 0.5735, 0.5256], ["Al", 0.8525, 0.7812, 0.7656], ["O", 0.4979, 0.8371, 0.9478], ["O", 0.9872, 0.1728, 0.6943], ["O", 0.0986, 0.4963, 0.7959], ["O", 0.1742, 0.3905, 0.6314], ["O", 0.7971, 0.8296, 0.9861], ["O", 0.1011, 0.6239, 0.7169], ["O", 0.587, 0.6148, 0.8154], ["Hf", 0.4416, 0.7684, 0.6576], ["O", 0.3557, 0.8566, 0.6092], ["O", 0.2709, 0.8295, 0.6887], ["Hf", 0.3749, 0.1456, 0.7393], ["O", 0.6597, 0.1859, 0.8358], ["Hf", 0.8355, 0.8629, 0.9211], ["O", 0.8046, 0.0003, 0.8731], ["Hf", 0.2968, 0.8864, 0.8241], ["Hf", 0.4412, 0.4582, 0.6634], ["O", 0.0225, 0.1124, 0.8902], ["O", 0.2132, 0.2402, 0.8735], ["O", 0.1946, 0.2604, 0.5458]]}, "definitions": "The barrier for holes is the channel's valence edge less the insulator's, and that for electrons is the insulator's conduction edge less the channel's. By our own rule, the glass's valence edge passes over one filled level for every 20 anions, which in oxides usually puts it 0.2 to 0.7 eV under the highest, and with nitrogen can put it further. Its conduction edge passes over up to as many empty levels that are spread over fewer than ten atoms.", "run_times": ["r²SCAN and HSE06 on the channel's crystal in our DFT code (8 atoms): 44 s on 16 vCPUs (Intel Xeon).", "melt, quench and vibrations of the glass with PET-MAD, 6 runs (116 atoms): 1,861 to 2,797 s each on 4 vCPUs (AMD EPYC).", "r²SCAN relaxation of the glass in our DFT code, 6 runs (116 atoms): 190 to 754 s each on 16 vCPUs (AMD EPYC, Intel Xeon).", "levels of the glass in our DFT code, once with HSE06 and twice with dielectric-dependent PBE0, 6 runs (116 atoms): 586 to 992 s each on 16 vCPUs (AMD EPYC, Intel Xeon).", "melt and quench of the insulator on the channel with PET-MAD, 10 runs (220 atoms): 719 to 1,246 s each on 16 vCPUs (AMD EPYC, Intel Xeon).", "r²SCAN relaxation of the stack in our DFT code, 10 runs (220 atoms): 280 to 566 s each on 16 vCPUs (AMD EPYC, Intel Xeon)."]}